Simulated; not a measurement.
{"material": "amorphous SiO₂/largely crystalline HfO₂ with an oxide layer of 75% Ti and 25% Sr", "family": "dipole layers between amorphous silica and largely crystalline hafnia", "design": {"dopant": "Ti", "codopant": "Sr", "share": 25}, "added_cations_1e14_per_cm2": {"Sr": 1.81, "Ti": 5.44}, "method": "Learned potentials made this structure. NEP89 quenched the two films, and PET-MAD relaxed them, and then, with every mass set to 25 u, melted the middle of the stack at 5000 K, held it at 3200 K for 4.5 ps, cooled it to 1400 K in 9 ps and then to 100 K, and relaxed it. r²SCAN at 500 eV (PAW, Γ point, dipole correction) then relaxed it for up to 12 steps, towards 0.12 eV/Å. Atoms tagged 0 stayed where the potentials put them, and those tagged 2 moved as one body. The undoped stacks' and crystalline oxides' values were calculated beforehand in the DFT code, with the same PAW files. A threshold shift is the vacuum step of a blank, which is the same stack with a layer of HfO₂, less this stack's.", "check_against_measurements": "This method missed its check: for six elements, differences between mean shifts were 0.32 V off, where 0.25 was allowed and predicting no change gives 0.44. That supports a large change's direction, and not its size. The other quantities are unchecked. Measured with Sr alone, in other stacks: the most negative of five caps of unknown dose (Kirsch et al., Applied Physics Letters, 2008), whose shifts were 0.25 to 0.6 V in size (Sivasubramani et al., VLSI Symposium 2007). Measured with Ti alone, in other stacks: about +0.25 V for 1 nm of its oxide (Maeng et al., Applied Physics Letters 96, 082905, 2010).", "limits": "There is no silicon channel, gate metal or fixed charge, and the layer was put at the interface by hand. The potentials have no explicit long-range electrostatics. PET-MAD's energies favour large dipoles more than r²SCAN's do, so it probably exaggerates differences between layers. The slab's free faces can set its gap. The melt's height is fixed by an assumed volume for each oxide, which the added thickness mostly repeats.", "note": "This is one small glass. Its step scatters from glass to glass by 0.6 to 1.2 V, depending on the layer, so only the mean of many is a prediction. A state's shares are as the DFT code divides it among the atoms, and another division would give other shares.", "zero_of_the_shifts": "The blank only adds HfO₂ to HfO₂, which should shift nothing, yet its vacuum step lies 0.26 ± 0.05 V from that of the stack with no layer, for an unknown cause. So the zero of these shifts is unsure by about that much, and those from the blank were mostly more negative than the measured ones.", "threshold_shift_of_all_cells_V": {"mean": -0.443, "standard_error": 0.079, "cells": 128, "mean_from_the_stack_with_no_layer": -0.178}, "r2SCAN": {"vacuum_step_hafnia_less_silica_eV": -0.763, "slab_gap_eV": 2.523, "highest_filled_state_shares": {"Si": 0.0, "O": 0.96, "Hf": 0.04, "Ti": 0.0, "Sr": 0.0}, "lowest_empty_state_shares": {"Si": 0.01, "O": 0.22, "Hf": 0.05, "Ti": 0.73, "Sr": 0.0}, "threshold_shift_V": -0.088, "largest_force_left_eV_per_angstrom": 0.074, "dopants": {"Sr": {"effective_coordination_number": 4.85, "oxygen_bond_angstrom": 2.549, "share_of_its_oxygens_on_Si": 0.55, "share_of_its_oxygens_on_Hf": 0.64}, "Ti": {"effective_coordination_number": 4.45, "oxygen_bond_angstrom": 1.874, "share_of_its_oxygens_on_Si": 0.18, "share_of_its_oxygens_on_Hf": 0.73}}, "Si_O_Si_bridges": 44, "oxygens_on_one_Si": 8, "O_O_bonds": 0}, "structure_from_the_learned_potentials": {"cell_angstrom": [10.5, 10.5, 29.0], "elements": "Si O Si O O O O O O Si O O O O Si Si O Si O Si O O O O Si O Si Si O O Si O O Si Si Si O O O Si O Si O O O Si Si Si Si O O O O O O O O O O O Si Si O O Si O O Si O O O O O O O Hf Hf O O Hf O O O Hf O O Hf O Hf O O Hf O Hf O O Hf Hf O O Hf O O Hf O O O O Hf Hf Hf O O O O O Hf O Hf O O O O O O O O Hf Hf O O O Hf Hf Hf O O O O O O Hf Hf O Ti O O O O O O Ti O Ti Sr O O Ti O Ti O O Ti O O Sr", "tags": "0001010000110101000111100111100111110110010100100001100100011101111000111121211111212121212121111122121121212222111221222221121112212212122212221111111111111111111111", "positions_angstrom": [[9.522, 5.212, 6.488], [1.116, 10.161, 7.698], [8.882, 2.516, 6.481], [1.698, 7.151, 15.124], [2.77, 6.05, 5.655], [8.487, 2.541, 12.598], [8.828, 3.955, 5.704], [6.67, 3.954, 9.054], [2.35, 8.626, 5.773], [1.227, 9.735, 6.109], [0.133, 7.001, 13.036], [8.878, 5.204, 12.569], [7.623, 1.512, 6.214], [4.548, 8.205, 10.247], [9.323, 7.994, 6.428], [3.408, 4.422, 9.215], [2.025, 3.406, 5.393], [4.542, 7.228, 8.939], [2.175, 1.933, 7.444], [3.189, 0.506, 11.134], [8.577, 0.946, 10.62], [0.806, 1.913, 9.594], [2.63, 1.998, 11.476], [5.944, 7.46, 8.12], [6.15, 8.318, 6.74], [6.158, 2.377, 11.171], [9.267, 6.741, 12.13], [10.338, 7.847, 9.535], [2.641, 0.158, 9.642], [8.635, 5.38, 7.856], [1.447, 2.0, 5.986], [6.986, 9.354, 10.24], [4.788, 0.24, 10.873], [7.203, 8.987, 13.213], [9.257, 3.815, 11.825], [1.445, 2.864, 10.766], [1.71, 0.561, 5.266], [4.283, 3.104, 9.491], [7.69, 0.075, 12.927], [3.375, 7.465, 6.224], [9.518, 6.581, 5.645], [8.88, 0.963, 12.198], [7.717, 8.217, 6.32], [4.233, 5.776, 9.619], [3.365, 7.484, 7.849], [2.111, 4.739, 6.369], [0.132, 7.062, 14.722], [8.258, 4.146, 8.831], [6.875, 0.624, 7.38], [3.033, 4.495, 7.665], [9.944, 7.774, 7.934], [6.958, 8.812, 14.783], [0.322, 3.356, 11.845], [5.924, 9.937, 6.832], [8.842, 2.826, 8.079], [9.673, 9.272, 9.998], [4.935, 7.755, 5.768], [0.576, 4.932, 6.868], [10.242, 9.147, 5.739], [1.337, 7.705, 9.982], [8.346, 10.104, 9.753], [5.829, 2.654, 9.582], [5.98, 1.523, 8.372], [9.479, 6.8, 10.538], [5.536, 9.322, 10.916], [8.91, 4.071, 10.291], [8.197, 7.865, 12.601], [1.67, 0.915, 8.596], [10.326, 1.927, 6.109], [8.086, 10.448, 8.225], [2.096, 4.243, 10.169], [2.827, 10.01, 12.369], [6.911, 5.387, 17.515], [5.771, 8.837, 12.449], [1.459, 4.773, 23.73], [8.323, 1.873, 16.333], [8.464, 6.218, 22.2], [1.479, 6.514, 20.162], [8.436, 6.34, 20.074], [10.211, 7.113, 19.36], [5.85, 6.214, 15.084], [9.782, 9.003, 19.314], [6.707, 2.382, 21.724], [10.083, 0.285, 18.78], [1.452, 2.329, 23.667], [9.735, 2.324, 17.932], [3.208, 3.625, 23.306], [10.208, 5.004, 18.437], [6.709, 3.632, 23.31], [3.826, 0.247, 16.164], [4.962, 10.024, 23.726], [3.374, 3.346, 19.699], [10.206, 7.625, 21.709], [3.204, 7.038, 19.247], [8.747, 10.471, 17.158], [1.414, 3.448, 19.872], [8.2, 8.712, 16.475], [4.986, 1.794, 16.529], [6.712, 10.352, 21.913], [8.465, 10.03, 23.724], [6.646, 2.136, 19.682], [3.212, 5.096, 21.914], [8.61, 1.204, 20.011], [8.905, 5.288, 16.992], [10.209, 10.351, 21.903], [4.69, 3.713, 16.083], [3.207, 2.375, 21.718], [7.988, 3.852, 15.821], [4.962, 0.966, 22.204], [10.212, 8.879, 23.292], [1.46, 0.963, 22.192], [10.201, 2.379, 21.713], [1.371, 7.416, 17.838], [6.611, 1.741, 17.696], [5.427, 3.793, 19.645], [8.46, 2.337, 23.676], [4.962, 6.214, 22.203], [1.316, 10.356, 17.525], [3.213, 8.877, 23.296], [6.722, 7.63, 21.718], [3.216, 7.623, 21.714], [3.214, 10.348, 21.906], [4.956, 4.776, 23.734], [8.979, 7.206, 17.511], [7.974, 3.8, 19.675], [1.462, 7.582, 23.662], [4.938, 1.186, 20.108], [9.973, 3.314, 19.69], [6.674, 5.44, 19.471], [8.472, 7.586, 23.675], [6.711, 5.103, 21.921], [9.827, 1.508, 15.138], [8.46, 0.97, 22.198], [1.461, 6.21, 22.196], [2.321, 8.632, 16.521], [4.955, 2.332, 23.68], [9.674, 8.289, 15.132], [4.967, 7.583, 23.673], [8.461, 4.78, 23.731], [10.211, 5.097, 21.91], [5.01, 6.48, 20.038], [6.717, 8.88, 23.302], [10.207, 3.626, 23.302], [1.463, 10.024, 23.717], [3.401, 0.057, 14.273], [3.205, 5.075, 18.685], [2.214, 1.583, 14.285], [10.343, 0.499, 12.603], [6.633, 1.671, 15.165], [6.333, 8.4, 17.15], [1.587, 9.736, 14.855], [0.675, 0.708, 14.272], [3.982, 8.703, 14.832], [2.671, 0.312, 18.689], [2.089, 5.146, 16.628], [1.366, 0.721, 19.92], [6.021, 3.806, 13.65], [6.193, 2.14, 13.072], [3.448, 2.027, 18.117], [5.23, 7.776, 15.878], [3.312, 9.13, 18.68], [10.144, 5.666, 15.43], [6.183, 4.492, 15.38], [4.744, 1.158, 13.544], [3.835, 7.212, 17.003], [2.422, 7.646, 11.992]]}, "structure_after_r2SCAN": {"cell_angstrom": [10.5, 10.5, 29.0], "elements": "Si O Si O O O O O O Si O O O O Si Si O Si O Si O O O O Si O Si Si O O Si O O Si Si Si O O O Si O Si O O O Si Si Si Si O O O O O O O O O O O Si Si O O Si O O Si O O O O O O O Hf Hf O O Hf O O O Hf O O Hf O Hf O O Hf O Hf O O Hf Hf O O Hf O O Hf O O O O Hf Hf Hf O O O O O Hf O Hf O O O O O O O O Hf Hf O O O Hf Hf Hf O O O O O O Hf Hf O Ti O O O O O O Ti O Ti Sr O O Ti O Ti O O Ti O O Sr", "tags": "0001010000110101000111100111100111110110010100100001100100011101111000111121211111212121212121111122121121212222111221222221121112212212122212221111111111111111111111", "positions_angstrom": [[9.522, 5.212, 6.488], [1.116, 10.161, 7.698], [8.882, 2.516, 6.481], [1.776, 7.368, 14.856], [2.77, 6.05, 5.655], [8.477, 2.574, 12.507], [8.828, 3.955, 5.704], [6.67, 3.954, 9.054], [2.35, 8.626, 5.773], [1.227, 9.735, 6.109], [0.095, 7.14, 12.946], [8.948, 5.214, 12.549], [7.623, 1.512, 6.214], [4.56, 8.232, 10.235], [9.323, 7.994, 6.428], [3.418, 4.435, 9.205], [2.025, 3.406, 5.393], [4.542, 7.228, 8.939], [2.175, 1.933, 7.444], [3.303, 0.594, 11.024], [8.51, 0.98, 10.547], [0.813, 1.899, 9.601], [2.713, 2.063, 11.387], [5.944, 7.46, 8.12], [6.15, 8.318, 6.74], [6.128, 2.462, 11.154], [9.25, 6.752, 12.08], [10.35, 7.863, 9.535], [2.713, 0.181, 9.58], [8.635, 5.38, 7.856], [1.447, 2.0, 5.986], [7.027, 9.289, 10.216], [4.895, 0.299, 10.78], [7.253, 9.0, 13.166], [9.304, 3.839, 11.794], [1.469, 2.888, 10.733], [1.71, 0.561, 5.266], [4.277, 3.104, 9.439], [7.881, -0.015, 12.858], [3.375, 7.465, 6.224], [9.518, 6.581, 5.645], [8.9, 0.999, 12.105], [7.717, 8.217, 6.32], [4.262, 5.774, 9.607], [3.365, 7.484, 7.849], [2.111, 4.739, 6.369], [0.164, 7.26, 14.622], [8.258, 4.146, 8.831], [6.875, 0.624, 7.38], [3.033, 4.495, 7.665], [9.944, 7.774, 7.934], [7.045, 8.92, 14.751], [0.365, 3.378, 11.828], [5.924, 9.937, 6.832], [8.842, 2.826, 8.079], [9.708, 9.306, 9.993], [4.935, 7.755, 5.768], [0.576, 4.932, 6.868], [10.242, 9.147, 5.739], [1.338, 7.713, 10.012], [8.355, 10.096, 9.74], [5.822, 2.665, 9.562], [5.98, 1.523, 8.372], [9.437, 6.829, 10.488], [5.575, 9.338, 10.886], [8.954, 4.098, 10.264], [8.098, 7.755, 12.593], [1.67, 0.915, 8.596], [10.326, 1.927, 6.109], [8.086, 10.448, 8.225], [2.089, 4.269, 10.128], [2.991, 10.154, 12.303], [6.807, 5.832, 17.028], [5.792, 8.947, 12.443], [1.628, 5.332, 23.374], [8.404, 2.209, 16.062], [8.634, 6.777, 21.844], [1.628, 7.008, 19.826], [8.559, 6.734, 19.766], [10.338, 7.489, 19.006], [5.624, 6.572, 14.74], [9.679, 9.345, 18.77], [6.877, 2.941, 21.368], [10.154, 0.664, 18.45], [1.622, 2.888, 23.311], [9.938, 2.726, 17.539], [3.377, 4.184, 22.95], [10.479, 5.421, 18.197], [6.878, 4.191, 22.955], [3.674, 0.559, 16.09], [5.132, 10.583, 23.371], [3.634, 3.694, 19.345], [10.375, 8.184, 21.353], [3.371, 7.462, 18.945], [8.747, 10.865, 16.888], [1.639, 3.769, 19.413], [8.287, 8.984, 16.444], [5.027, 2.065, 16.057], [6.882, 10.911, 21.557], [8.634, 10.589, 23.368], [6.819, 2.697, 19.275], [3.382, 5.655, 21.559], [8.755, 1.778, 19.66], [8.933, 5.411, 16.883], [10.378, 10.91, 21.547], [4.749, 4.02, 15.813], [3.376, 2.934, 21.363], [7.984, 4.164, 15.58], [5.132, 1.526, 21.848], [10.381, 9.438, 22.937], [1.629, 1.522, 21.836], [10.37, 2.938, 21.357], [1.313, 7.774, 17.488], [6.591, 2.14, 17.337], [5.644, 4.369, 19.362], [8.63, 2.896, 23.32], [5.132, 6.774, 21.847], [1.23, 10.714, 17.099], [3.383, 9.436, 22.941], [6.892, 8.189, 21.362], [3.385, 8.182, 21.358], [3.383, 10.907, 21.55], [5.126, 5.335, 23.379], [8.94, 7.334, 17.308], [8.158, 4.336, 18.763], [1.631, 8.141, 23.306], [5.076, 1.864, 19.757], [10.222, 3.721, 19.317], [6.775, 6.018, 19.045], [8.641, 8.145, 23.319], [6.88, 5.662, 21.565], [9.851, 1.846, 14.817], [8.629, 1.53, 21.842], [1.63, 6.769, 21.84], [2.352, 8.92, 16.255], [5.124, 2.892, 23.324], [9.761, 8.522, 15.067], [5.136, 8.142, 23.317], [8.631, 5.339, 23.375], [10.38, 5.656, 21.554], [5.194, 7.054, 19.692], [6.886, 9.439, 22.947], [10.377, 4.185, 22.946], [1.632, 10.583, 23.361], [3.381, 0.332, 14.132], [3.411, 5.495, 18.446], [2.16, 1.828, 14.075], [10.424, 0.629, 12.391], [6.845, 1.835, 14.824], [6.402, 8.692, 17.09], [1.634, 9.937, 14.581], [0.663, 0.914, 14.076], [4.087, 9.068, 14.734], [2.678, 0.741, 18.106], [2.08, 5.388, 16.508], [1.451, 1.132, 19.466], [6.165, 4.138, 13.511], [6.26, 2.488, 13.046], [3.562, 2.461, 17.715], [5.312, 8.097, 15.747], [3.256, 9.547, 18.334], [10.212, 5.871, 15.349], [6.189, 4.977, 15.298], [4.702, 1.63, 13.818], [3.872, 7.554, 16.829], [2.405, 7.785, 12.083]]}, "run_times": ["melt and quench of 2 cells with the learned potential PET-MAD, 64 runs (166 atoms): 2,059 to 6,243 s each on 4 vCPUs (AMD EPYC, Intel Xeon).", "r²SCAN relaxation, 128 runs (166 atoms): 95 to 902 s each on 16 vCPUs (AMD EPYC, Intel Xeon).", "HSE06 single point, 4 runs (166 atoms): 474 to 616 s each on 16 vCPUs (AMD EPYC)."]}